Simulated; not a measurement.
{"material": "amorphous Hf₀.₈Sc₀.₂O₁.₉ on 4H-SiC", "family": "amorphous insulators on GaN and silicon carbide", "design": {"channel": "4H-SiC", "host": "Hf", "guest": "Sc", "share": 0.2, "nitrogen": 0}, "what": "one cell of amorphous Hf₀.₈Sc₀.₂O₁.₉", "formula": "Hf24Sc6O57", "method": "Quenched from the melt with the learned potential PET-MAD, which also gave the vibrations, and relaxed with its cell in r²SCAN (our DFT code). The gap with vibrations is from one snapshot, so its difference from the gap at rest is noisy. A gap is at Γ. It passes over one filled level for every 20 anions, and up to as many empty ones that are spread over fewer than ten atoms. The optical permittivity is from r²SCAN in VASP.", "check_against_measurements": {"summary": "Barriers for holes were compared with 18 photoemission values from three groups, mostly of simple oxides on GaN. A change of insulator within one group's values was 0.63 eV off, against 1.03 eV for predicting no change, but among the metal oxides alone it was hardly better than predicting no change. Barriers for electrons failed the same check (1.6 eV off, no better than no change), and oxynitrides, the interface's own dipole and the other properties are unchecked.", "properties": {"barrier for holes": {"bar": "missed, with an error in a change of 0.63 eV, where 0.5 was allowed and predicting no change gives 1.03", "least_change_taken_as_resolved": "0.65 eV"}}, "failed": {"barrier for electrons": "an error in a change of 1.63 eV, against a bar of 0.50 and 1.60 for predicting no change"}}, "known_limit": "Against 12 measured cases on GaN and SiC, ten of this method's conduction edges were within about 0.8 eV, as often high as low. MgO's was about 3 eV too low, and that of an oxide of Al and Ti 1.5 eV too high. So a change in the barrier for electrons between insulators was no better than predicting none.", "caveats": ["By our own rule, a cell is partly crystallised if its cations' strongest Bragg peak is over half a perfect crystal's. Glassy ones have 0.15 to 0.4 of it, and some lie between.", "The hybrid's gaps of these glasses can miss those of real films by about 2 eV either way. Silica's is 9.9 eV against a measured 8.9 (Afanas'ev and Stesmans, 2000), and MgO's barriers on GaN are 2.3 eV for holes and 0.1 for electrons, against a measured 1.2 and 2.8 (Supardan and colleagues, 2019)."], "quench_ps": 14.1, "partly_crystallised": false, "density_g_cm3": 7.486, "optical_permittivity_zz": 3.74, "gap_ev": {"r2scan": 4.714, "hse06": 5.778, "dielectric_dependent_pbe0": 6.693, "dielectric_dependent_pbe0_with_vibrations": 6.474}, "cations": {"Hf": {"anions_around": 6.083, "median_bond_angstrom": 2.078}, "Sc": {"anions_around": 6.167, "median_bond_angstrom": 2.115}}, "largest_force_left_ev_angstrom": 0.02, "structure_from_learned_potential": {"lattice_angstrom": [[10.709, 0.0, 0.0], [0.0, 10.709, 0.0], [0.0, 0.0, 10.709]], "sites_fractional": [["O", 0.4839, 0.1232, 0.4024], ["Hf", 0.4722, 0.5184, 0.9645], ["O", 0.6662, 0.6393, 0.7032], ["O", 0.5127, 0.355, 0.7], ["Hf", 0.6338, 0.2608, 0.7933], ["O", 0.6573, 0.1344, 0.9493], ["O", 0.7135, 0.1384, 0.2102], ["O", 0.9685, 0.0845, 0.1382], ["Hf", 0.5469, 0.7703, 0.7665], ["O", 0.1251, 0.9233, 0.0849], ["Hf", 0.3286, 0.8176, 0.5092], ["Hf", 0.8345, 0.5645, 0.7484], ["O", 0.3923, 0.8777, 0.334], ["O", 0.9497, 0.6791, 0.6467], ["Sc", 0.6669, 0.2756, 0.0983], ["Hf", 0.6638, 0.9748, 0.2828], ["O", 0.7949, 0.9008, 0.1514], ["Hf", 0.3002, 0.9875, 0.19], ["O", 0.2335, 0.2377, 0.4587], ["O", 0.832, 0.91, 0.6827], ["O", 0.4598, 0.4112, 0.456], ["O", 0.1206, 0.7331, 0.8662], ["Hf", 0.0544, 0.6648, 0.4807], ["O", 0.1513, 0.9916, 0.3175], ["O", 0.2279, 0.702, 0.3857], ["Sc", 0.5023, 0.0475, 0.5759], ["Hf", 0.0526, 0.0693, 0.9678], ["O", 0.1472, 0.9748, 0.8239], ["O", 0.6429, 0.8883, 0.8829], ["O", 0.8245, 0.6499, 0.9174], ["O", 0.0229, 0.0039, 0.5994], ["Hf", 0.1501, 0.0754, 0.4805], ["Hf", 0.0239, 0.856, 0.7239], ["O", 0.8642, 0.0126, 0.3526], ["Hf", 0.8384, 0.0448, 0.5461], ["O", 0.4557, 0.6013, 0.8003], ["O", 0.2951, 0.1853, 0.1944], ["Hf", 0.5358, 0.5137, 0.6153], ["O", 0.9783, 0.5212, 0.382], ["O", 0.9441, 0.7136, 0.1301], ["O", 0.3082, 0.0034, 0.5507], ["O", 0.7823, 0.3846, 0.781], ["O", 0.9926, 0.497, 0.8355], ["Hf", 0.1896, 0.3504, 0.1169], ["O", 0.2513, 0.4137, 0.2915], ["O", 0.668, 0.9939, 0.4778], ["O", 0.9092, 0.1529, 0.8752], ["O", 0.7383, 0.5639, 0.2064], ["Sc", 0.7466, 0.7239, 0.1058], ["O", 0.1706, 0.5012, 0.5229], ["Hf", 0.6338, 0.4687, 0.3303], ["Hf", 0.3179, 0.5407, 0.4128], ["O", 0.3181, 0.8001, 0.105], ["O", 0.8387, 0.3405, 0.0706], ["O", 0.3176, 0.035, 0.9982], ["O", 0.972, 0.1976, 0.4579], ["O", 0.7835, 0.3499, 0.3095], ["O", 0.0546, 0.4863, 0.078], ["Hf", 0.4976, 0.0153, 0.9409], ["Hf", 0.0071, 0.6316, 0.9716], ["O", 0.5794, 0.3697, 0.9511], ["O", 0.11, 0.2496, 0.9769], ["Sc", 0.0876, 0.3635, 0.4213], ["Hf", 0.973, 0.8941, 0.22], ["Hf", 0.2431, 0.8561, 0.9388], ["Hf", 0.3949, 0.2642, 0.3386], ["O", 0.933, 0.9135, 0.9004], ["Hf", 0.7872, 0.0087, 0.8403], ["O", 0.315, 0.4573, 0.0288], ["O", 0.9808, 0.7932, 0.375], ["O", 0.1634, 0.7927, 0.6016], ["Sc", 0.9074, 0.4751, 0.2154], ["O", 0.6818, 0.5051, 0.5048], ["Sc", 0.9394, 0.3359, 0.9174], ["O", 0.5527, 0.6673, 0.0467], ["O", 0.4666, 0.5867, 0.2892], ["O", 0.494, 0.8599, 0.6154], ["O", 0.4112, 0.6429, 0.5503], ["Hf", 0.8898, 0.1905, 0.2721], ["Hf", 0.4684, 0.7484, 0.206], ["O", 0.6365, 0.7872, 0.2666], ["O", 0.5051, 0.1023, 0.766], ["O", 0.0348, 0.3141, 0.243], ["O", 0.7434, 0.1367, 0.685], ["O", 0.5352, 0.3395, 0.2246], ["O", 0.5103, 0.9758, 0.1391], ["O", 0.4104, 0.8579, 0.8621]]}, "structure_after_r2scan": {"lattice_angstrom": [[10.637, -0.053, 0.056], [-0.053, 11.032, -0.152], [0.056, -0.152, 10.334]], "sites_fractional": [["O", 0.4651, 0.1251, 0.4093], ["Hf", 0.4737, 0.5056, 0.9429], ["O", 0.6625, 0.6437, 0.7171], ["O", 0.4988, 0.3967, 0.7581], ["Hf", 0.6275, 0.2678, 0.8029], ["O", 0.6577, 0.1428, 0.9482], ["O", 0.7237, 0.1318, 0.2077], ["O", 0.9773, 0.0811, 0.1353], ["Hf", 0.5468, 0.7813, 0.7658], ["O", 0.1272, 0.9174, 0.0831], ["Hf", 0.3305, 0.8201, 0.5079], ["Hf", 0.827, 0.5513, 0.7271], ["O", 0.4005, 0.8756, 0.3324], ["O", 0.9412, 0.6804, 0.6394], ["Sc", 0.6748, 0.2768, 0.1136], ["Hf", 0.6628, 0.9721, 0.2678], ["O", 0.7953, 0.8923, 0.1411], ["Hf", 0.3091, 0.9898, 0.1928], ["O", 0.227, 0.2425, 0.4755], ["O", 0.8224, 0.9138, 0.6792], ["O", 0.4548, 0.4148, 0.48], ["O", 0.1138, 0.7303, 0.8608], ["Hf", 0.0553, 0.6652, 0.474], ["O", 0.1606, 0.9951, 0.3247], ["O", 0.2377, 0.6959, 0.374], ["Sc", 0.5023, 0.048, 0.576], ["Hf", 0.0663, 0.0688, 0.9617], ["O", 0.1493, 0.9641, 0.8153], ["O", 0.6359, 0.9047, 0.8839], ["O", 0.8232, 0.6329, 0.9106], ["O", 0.0188, 0.0005, 0.5982], ["Hf", 0.1551, 0.0774, 0.4931], ["Hf", 0.0129, 0.8539, 0.72], ["O", 0.8712, 0.007, 0.3483], ["Hf", 0.8359, 0.0467, 0.544], ["O", 0.4409, 0.6262, 0.8011], ["O", 0.2949, 0.1903, 0.1958], ["Hf", 0.5253, 0.5257, 0.6319], ["O", 0.9768, 0.5155, 0.3856], ["O", 0.9456, 0.7099, 0.1192], ["O", 0.3069, 0.9994, 0.5614], ["O", 0.7793, 0.3766, 0.7726], ["O", 0.9902, 0.4889, 0.8125], ["Hf", 0.1934, 0.3465, 0.1158], ["O", 0.2526, 0.4115, 0.2985], ["O", 0.6644, 0.0027, 0.4658], ["O", 0.9235, 0.1501, 0.8632], ["O", 0.7433, 0.5603, 0.2176], ["Sc", 0.7477, 0.7106, 0.1016], ["O", 0.1694, 0.5089, 0.5305], ["Hf", 0.6398, 0.4653, 0.3445], ["Hf", 0.3198, 0.5419, 0.4196], ["O", 0.3302, 0.8073, 0.0983], ["O", 0.847, 0.3349, 0.0626], ["O", 0.3056, 0.0364, 0.9969], ["O", 0.9652, 0.197, 0.4658], ["O", 0.7829, 0.3441, 0.3042], ["O", 0.0578, 0.4789, 0.0696], ["Hf", 0.4888, 0.0282, 0.936], ["Hf", 0.0069, 0.6177, 0.9593], ["O", 0.5912, 0.3691, 0.9729], ["O", 0.119, 0.2473, 0.969], ["Sc", 0.0872, 0.3653, 0.4321], ["Hf", 0.9734, 0.8901, 0.2117], ["Hf", 0.2403, 0.8497, 0.9329], ["Hf", 0.3889, 0.2678, 0.3486], ["O", 0.9322, 0.9204, 0.8991], ["Hf", 0.7873, 0.0174, 0.844], ["O", 0.322, 0.4516, 0.0275], ["O", 0.9857, 0.7893, 0.3668], ["O", 0.1597, 0.7921, 0.5953], ["Sc", 0.9096, 0.4651, 0.2113], ["O", 0.6889, 0.4956, 0.5319], ["Sc", 0.948, 0.3302, 0.9036], ["O", 0.5518, 0.6503, 0.0423], ["O", 0.4774, 0.576, 0.2972], ["O", 0.5007, 0.8655, 0.6084], ["O", 0.4147, 0.6532, 0.5525], ["Hf", 0.897, 0.1841, 0.2738], ["Hf", 0.4622, 0.7284, 0.2051], ["O", 0.6271, 0.788, 0.2497], ["O", 0.4906, 0.1265, 0.7663], ["O", 0.0378, 0.312, 0.2456], ["O", 0.732, 0.1356, 0.6863], ["O", 0.5393, 0.3347, 0.2459], ["O", 0.5086, 0.0027, 0.1367], ["O", 0.406, 0.8757, 0.8499]]}, "run_times": ["r²SCAN and HSE06 on the channel's crystal in our DFT code (8 atoms): 8 s on 16 vCPUs (Intel Xeon).", "melt, quench and vibrations of the glass with PET-MAD, 6 runs (87 atoms): 2,039 to 2,196 s each on 4 vCPUs (AMD EPYC).", "r²SCAN relaxation of the glass in our DFT code, 6 runs (87 atoms): 123 to 295 s each on 16 vCPUs (AMD EPYC, Intel Xeon).", "levels of the glass in our DFT code, once with HSE06 and twice with dielectric-dependent PBE0, 6 runs (87 atoms): 292 to 955 s each on 16 vCPUs (AMD EPYC, Intel Xeon).", "melt and quench of the insulator on the channel with PET-MAD, 10 runs (267 atoms): 699 to 1,889 s each on 16 vCPUs (AMD EPYC, Intel Xeon).", "r²SCAN relaxation of the stack in our DFT code, 10 runs (363 atoms): 223 to 394 s each on 16 vCPUs (AMD EPYC, Intel Xeon)."]}